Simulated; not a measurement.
{"formula": "W7MoSe16", "space_group": "P-6m2", "property": "piezoelectric response", "method": {"name": "r²SCAN+rVV10, from the Berry phases and stresses of strained cells, the Born charges and the vibrations at Γ, at 0 K, with the response to a field in r²SCAN", "program": "dft", "known_error": "In our tests of r²SCAN on three crystals like wurtzite, d₃₃ was 2 to 20% from the measured one, and a soft crystal's coefficients, or those whose electrons' and atoms' parts largely cancel, can be much further off."}, "notes": ["The coefficients are the independent ones of one domain, in Voigt's notation, with x along a and y in the plane of a and b. e is for a held strain, and d for a free crystal.", "The values leave out spin–orbit coupling."], "caution": "Some of these results are doubtful; see the notes after them.", "values": {"largest_longitudinal_e_C_per_m2": 0.02, "largest_longitudinal_d_pC_per_N": 0.1, "largest_shear_d_pC_per_N": 0.3, "size_of_hydrostatic_d_pC_per_N": 0.0, "largest_longitudinal_g_mV_m_per_N": 1.0, "largest_thickness_coupling_k2_percent": 0.0, "largest_shear_thickness_coupling_k2_percent": 0.0, "largest_clamped_film_e31f_C_per_m2": 0.03, "largest_harvesting_figure_GPa": 0.0, "e_C_per_m2": {"e22": -0.02}, "d_pC_per_N": {"d22": -0.1}, "elastic_constants_GPa": {"C11": 201, "C12": 42.8, "C13": 11.0, "C33": 48.3, "C44": 16.1}}, "structure": {"cell": {"a": 6.602, "c": 13.143}, "sites": [["W", "1a", 0, 0, 0], ["W", "3j", 0.5, 0.5, 0], ["W", "3k", 0.8327, 0.1673, 0.5], ["Mo", "1d", "1/3", "2/3", 0.5], ["Se", "2g", 0, 0, 0.3737], ["Se", "2h", "1/3", "2/3", 0.1267], ["Se", "6n", 0.5001, 0.4999, 0.3734], ["Se", "6n", 0.8333, 0.1667, 0.1267]], "relaxed_in": "r²SCAN+rVV10", "starting_structure": "an ordered model of a disordered alloy, made by putting other elements into a structure from the Materials Project or the Crystallography Open Database and relaxing it with the learned potential PET-OMat"}, "ground_state": {"method": "r²SCAN+rVV10", "program": "dft", "energy_above_hull_meV_per_atom": 0, "magnetic_order": "none"}, "notes_on_the_results": {"notes": ["The longitudinal e is largest in size along the lattice's [1 −1 0], at −0.02 C/m². Of that, −0.02 comes from the electrons with the atoms held, and 0.00 from the atoms' shifts.", "A plate's most nearly longitudinal thickness vibration has a coupling k² of under 0.1%, however the plate is cut. A shear thickness vibration's k² is under 0.1% in any cut.", "In a film that its substrate holds in the plane, the transverse coefficient e₃₁,f, which is the charge on its faces for a stretch in the plane, is up to 0.03 C/m² in size, with the film's normal along the lattice's [1 −1 0]. The harvesting figure e₃₁,f²/ε is under 0.1 GPa.", "In size, the largest longitudinal d is 0.1 pC/N, along the lattice's [1 −1 0]. The largest voltage coefficient g of a plate with electrodes on its faces, which is d over the free crystal's permittivity, both along its normal, is 1.0 mV m/N, along the lattice's [1 −1 0]. The largest shear coefficient of any cut is 0.3 pC/N in size, with the field along a, and the shear in a plane that contains the field. The crystal isn't polar, so an equal pressure on all sides gives no polarisation.", "No total e here reaches 0.1 C/m², and two programs' values can differ by 0.02 C/m², so e and the figures that follow from it are rough.", "The remaining notes are on the crystal's structure and ground state.", "At its size, the gap in r²SCAN+rVV10 is typically 20 to 40% too narrow, by our tests, and can be under half the real one."]}, "run_times": {"this_property": ["r²SCAN+rVV10 finite-difference Γ-point phonons with their ground state (24 atoms, 75 k-points): 9.5 min on 16 vCPUs (AMD EPYC).", "r²SCAN DFPT permittivity and Born charges with their ground state (24 atoms, 75 k-points, 75-point k-mesh for the density and further k-points of its own for the field's response): 4.0 min on 4 vCPUs (AMD EPYC 9R45).", "r²SCAN+rVV10 single point with Berry-phase polarisation, 5 runs (24 atoms, 75 k-points): 87 s to 2.8 min each on 16 vCPUs (AMD EPYC), summing to 9.9 min.", "Together these used 5.4 vCPU-hours."]}}